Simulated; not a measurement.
{"material": "amorphous SiO₂/largely crystalline HfO₂ with an oxide layer of 75% Ga and 25% Eu", "family": "dipole layers between amorphous silica and largely crystalline hafnia", "design": {"dopant": "Eu", "codopant": "Ga", "share": 75}, "added_cations_1e14_per_cm2": {"Eu": 1.81, "Ga": 5.44}, "method": "Learned potentials made this structure. NEP89 quenched the two films, and PET-MAD relaxed them, and then, with every mass set to 25 u, melted the middle of the stack at 5000 K, held it at 3200 K for 4.5 ps, cooled it to 1400 K in 9 ps and then to 100 K, and relaxed it. r²SCAN in VASP at 420 eV (PAW, Γ point, dipole correction) then relaxed it for up to 12 steps, towards 0.12 eV/Å. Atoms tagged 0 stayed where the potentials put them, and those tagged 2 moved as one body. A threshold shift is the vacuum step of a blank, which is the same stack with a layer of HfO₂, less this stack's. The learned potential is poor for open 4f shells, so it melted Y in place of Eu, and only the DFT relaxation tells the two apart. There Eu is trivalent, with its 4f electrons held in the core, so their levels are left out of the gap. Our DFT code has no PAW file of Eu, Gd or Yb with 4f in the core, so VASP calculated these cells. The undoped ones are our DFT code's.", "check_against_measurements": "This method missed its check: for six elements, differences between mean shifts were 0.32 V off, where 0.25 was allowed and predicting no change gives 0.44. That supports a large change's direction, and not its size. The other quantities are unchecked. No measured shift was compared for Eu. No measured shift was compared for Ga.", "limits": "There is no silicon channel, gate metal or fixed charge, and the layer was put at the interface by hand. The potentials have no explicit long-range electrostatics. PET-MAD's energies favour large dipoles more than r²SCAN's do, so it probably exaggerates differences between layers. The slab's free faces can set its gap. The melt's height is fixed by an assumed volume for each oxide, which the added thickness mostly repeats.", "note": "This is one small glass. Its step scatters from glass to glass by 0.6 to 1.2 V, depending on the layer, so only the mean of many is a prediction. A state's shares are of its weight inside VASP's PAW spheres, and another division would give other shares.", "zero_of_the_shifts": "The blank only adds HfO₂ to HfO₂, which should shift nothing, yet its vacuum step lies 0.26 ± 0.05 V from that of the stack with no layer, for an unknown cause. So the zero of these shifts is unsure by about that much, and those from the blank were mostly more negative than the measured ones. This layer's mean shift is negative from the blank and positive from the stack with no layer, so the calculation doesn't show which way it moves a threshold.", "threshold_shift_of_all_cells_V": {"mean": -0.096, "standard_error": 0.076, "cells": 128, "mean_from_the_stack_with_no_layer": 0.169}, "r2SCAN": {"vacuum_step_hafnia_less_silica_eV": -0.9, "slab_gap_eV": 4.195, "highest_filled_state_shares": {"O": 0.95, "Si": 0.0, "Hf": 0.05, "Ga": 0.0, "Eu": 0.0}, "lowest_empty_state_shares": {"O": 0.37, "Si": 0.06, "Hf": 0.16, "Ga": 0.31, "Eu": 0.09}, "threshold_shift_V": -1.103, "largest_force_left_eV_per_angstrom": 0.316, "dopants": {"Eu": {"effective_coordination_number": 5.78, "oxygen_bond_angstrom": 2.35, "share_of_its_oxygens_on_Si": 0.38, "share_of_its_oxygens_on_Hf": 0.69}, "Ga": {"effective_coordination_number": 4.3, "oxygen_bond_angstrom": 1.893, "share_of_its_oxygens_on_Si": 0.45, "share_of_its_oxygens_on_Hf": 0.64}}, "Si_O_Si_bridges": 41, "oxygens_on_one_Si": 14, "O_O_bonds": 0}, "structure_from_the_learned_potentials": {"cell_angstrom": [10.5, 10.5, 30.0], "elements": "O O Si O Si Si Si O O O O Si O O O O O O O Si O Si O Si O Si Si O O Si O Si O O O O O Si O O Si O Si Si O O Si O O O O Si Si O O O Si O Si O O O O O O O O Si O Si Si O Hf O O Hf O Hf O O Hf O Hf O O O O O Hf Hf O O Hf O O O O Hf O O Hf O O O O O O O Hf Hf O O O O Hf O Hf O Hf Hf O O Hf Hf Hf O O Hf O O Hf O Hf O O O O Hf O Hf O O O O Ga Ga O O Ga O Ga O O Ga O O O O O Ga O Eu O Eu", "tags": "01110001101101101001010101101101101111000100010111111011000110001001110122111111122221211221121121211211112212212122222112221121222221112211212111111111111111111111", "positions_angstrom": [[1.367, 3.552, 9.516], [7.996, 5.569, 15.672], [6.918, 4.814, 10.041], [4.724, 4.17, 13.394], [2.68, 0.043, 7.721], [1.785, 3.06, 8.02], [7.221, 2.867, 6.405], [6.486, 8.168, 11.57], [10.103, 10.217, 12.245], [1.906, 1.447, 7.953], [7.157, 0.117, 12.065], [3.356, 9.308, 12.554], [5.672, 4.278, 9.108], [0.208, 1.185, 14.136], [6.19, 6.705, 13.639], [3.459, 10.0, 9.067], [6.744, 1.407, 17.77], [0.466, 3.497, 7.094], [2.461, 7.602, 9.046], [3.056, 1.158, 15.418], [6.526, 1.433, 6.003], [4.348, 7.481, 16.776], [8.234, 2.994, 7.757], [7.412, 9.364, 11.022], [9.153, 5.465, 7.027], [6.81, 6.682, 12.148], [0.786, 0.775, 12.685], [6.089, 9.77, 7.237], [8.797, 8.578, 10.991], [5.83, 0.672, 12.946], [8.081, 5.749, 9.345], [10.333, 8.893, 11.268], [0.693, 1.915, 11.552], [5.876, 3.805, 6.618], [3.274, 1.975, 14.04], [2.182, 10.446, 12.449], [6.072, 5.697, 11.114], [1.211, 3.384, 11.129], [10.291, 7.312, 8.34], [7.688, 7.738, 7.815], [4.943, 3.433, 7.928], [6.828, 6.778, 18.837], [8.811, 6.591, 8.148], [9.366, 3.856, 6.874], [3.839, 0.305, 6.573], [3.663, 8.514, 11.194], [5.399, 0.698, 6.97], [2.706, 3.447, 11.844], [2.643, 10.151, 15.295], [8.382, 6.131, 12.258], [4.734, 9.993, 13.056], [2.185, 8.642, 15.025], [8.94, 4.567, 12.069], [5.242, 8.067, 9.027], [7.9, 3.869, 10.986], [2.913, 8.198, 13.642], [3.756, 8.474, 9.599], [8.5, 3.417, 5.485], [6.584, 8.789, 8.405], [5.068, 1.916, 12.203], [0.394, 7.738, 12.214], [1.533, 9.385, 7.424], [3.312, 3.668, 7.718], [7.314, 9.8, 9.454], [6.532, 0.934, 14.395], [0.505, 9.265, 9.817], [5.182, 1.82, 8.16], [8.595, 4.124, 15.152], [0.012, 4.418, 11.6], [3.904, 2.908, 12.828], [1.046, 8.33, 8.603], [1.849, 1.933, 16.26], [8.471, 9.698, 22.981], [4.973, 0.634, 24.508], [7.64, 2.96, 15.636], [1.439, 0.288, 19.239], [1.469, 9.428, 20.843], [5.186, 5.585, 19.327], [8.506, 9.414, 20.885], [3.044, 9.606, 18.796], [10.198, 2.845, 20.312], [10.218, 5.566, 22.699], [1.466, 4.447, 22.985], [3.221, 0.31, 22.696], [3.219, 5.558, 22.69], [7.008, 9.564, 18.796], [10.221, 0.315, 22.688], [5.026, 1.743, 20.184], [6.938, 7.213, 15.343], [6.72, 7.034, 24.081], [1.468, 0.632, 24.509], [0.596, 8.662, 14.973], [3.072, 3.402, 17.23], [1.466, 3.074, 24.459], [1.454, 4.204, 20.678], [5.042, 6.201, 15.985], [4.965, 3.076, 24.463], [8.43, 5.559, 19.379], [3.218, 3.032, 22.503], [8.46, 6.922, 20.819], [6.702, 2.829, 20.405], [8.468, 5.886, 24.515], [4.954, 6.924, 20.736], [9.981, 4.255, 18.947], [1.609, 4.917, 17.533], [1.409, 1.657, 20.694], [10.219, 8.289, 22.502], [6.719, 8.287, 22.498], [6.808, 8.251, 20.376], [10.22, 7.036, 24.087], [4.97, 5.884, 24.504], [3.62, 4.308, 18.919], [10.221, 3.039, 22.501], [8.46, 4.132, 20.928], [3.22, 7.031, 24.078], [3.22, 8.283, 22.494], [10.221, 1.782, 24.083], [6.721, 0.315, 22.691], [6.721, 1.78, 24.086], [3.235, 2.906, 20.398], [5.022, 9.448, 20.705], [8.471, 0.632, 24.509], [1.47, 9.697, 22.98], [3.22, 1.781, 24.087], [10.17, 8.176, 20.343], [2.878, 1.854, 18.647], [8.469, 8.328, 24.454], [3.294, 8.176, 20.29], [4.969, 8.326, 24.452], [8.472, 3.074, 24.456], [4.969, 4.443, 22.984], [6.721, 5.562, 22.693], [8.47, 4.449, 22.986], [4.098, 7.121, 18.345], [1.659, 6.972, 20.141], [10.006, 6.762, 18.83], [1.472, 8.326, 24.453], [4.971, 9.697, 22.98], [4.927, 3.607, 16.396], [8.49, 0.387, 18.441], [1.472, 5.885, 24.51], [10.495, 1.675, 18.406], [6.715, 3.036, 22.505], [8.402, 1.692, 20.032], [0.994, 5.504, 19.19], [0.949, 5.053, 15.794], [6.755, 4.241, 18.99], [4.361, 1.194, 16.397], [10.466, 1.92, 16.465], [2.636, 4.423, 15.37], [6.132, 2.108, 16.142], [5.59, 8.485, 16.435], [10.068, 3.666, 15.88], [4.412, 4.795, 15.018], [8.426, 8.34, 14.482], [10.21, 9.66, 18.894], [10.488, 5.89, 14.584], [9.152, 0.597, 16.436], [8.751, 3.913, 13.536], [10.145, 7.502, 13.901], [2.857, 7.723, 16.18], [8.744, 0.092, 14.336], [5.007, 4.186, 20.926], [5.024, 0.181, 18.587]]}, "structure_after_r2SCAN": {"cell_angstrom": [10.5, 10.5, 30.0], "elements": "O O Si O Si Si Si O O O O Si O O O O O O O Si O Si O Si O Si Si O O Si O Si O O O O O Si O O Si O Si Si O O Si O O O O Si Si O O O Si O Si O O O O O O O O Si O Si Si O Hf O O Hf O Hf O O Hf O Hf O O O O O Hf Hf O O Hf O O O O Hf O O Hf O O O O O O O Hf Hf O O O O Hf O Hf O Hf Hf O O Hf Hf Hf O O Hf O O Hf O Hf O O O O Hf O Hf O O O O Ga Ga O O Ga O Ga O O Ga O O O O O Ga O Eu O Eu", "tags": "01110001101101101001010101101101101111000100010111111011000110001001110122111111122221211221121121211211112212212122222112221121222221112211212111111111111111111111", "positions_angstrom": [[1.367, 3.552, 9.516], [8.247, 5.514, 15.65], [6.912, 4.836, 10.057], [4.974, 4.261, 13.092], [2.68, 0.043, 7.721], [1.785, 3.06, 8.02], [7.221, 2.867, 6.405], [6.556, 8.209, 11.706], [10.2, 10.339, 12.245], [1.906, 1.447, 7.953], [7.221, 0.198, 11.972], [3.463, 9.396, 12.516], [5.672, 4.278, 9.108], [0.411, 1.291, 14.157], [6.342, 6.589, 13.774], [3.459, 10.0, 9.067], [7.182, 1.746, 17.648], [0.466, 3.497, 7.094], [2.461, 7.602, 9.046], [3.348, 1.306, 15.25], [6.526, 1.433, 6.003], [4.533, 7.692, 16.639], [8.234, 2.994, 7.757], [7.442, 9.388, 11.032], [9.153, 5.465, 7.027], [6.869, 6.695, 12.216], [0.916, 0.866, 12.682], [6.089, 9.77, 7.237], [8.847, 8.657, 11.024], [5.924, 0.801, 12.816], [8.081, 5.749, 9.345], [10.376, 8.98, 11.297], [0.788, 2.055, 11.619], [5.876, 3.805, 6.618], [3.475, 2.062, 13.83], [2.277, 10.514, 12.38], [6.111, 5.777, 11.118], [1.296, 3.499, 11.12], [10.291, 7.312, 8.34], [7.688, 7.738, 7.815], [4.943, 3.433, 7.928], [7.321, 7.031, 18.249], [8.811, 6.591, 8.148], [9.366, 3.856, 6.874], [3.839, 0.305, 6.573], [3.725, 8.54, 11.186], [5.399, 0.698, 6.97], [2.82, 3.584, 11.731], [2.882, 10.304, 15.237], [8.449, 6.207, 12.202], [4.83, 10.119, 12.981], [2.334, 8.812, 15.002], [9.045, 4.674, 11.971], [5.242, 8.067, 9.027], [7.938, 3.919, 10.988], [3.036, 8.307, 13.625], [3.756, 8.474, 9.599], [8.5, 3.417, 5.485], [6.584, 8.789, 8.405], [5.182, 1.99, 11.98], [0.47, 7.848, 12.242], [1.533, 9.385, 7.424], [3.312, 3.668, 7.718], [7.314, 9.8, 9.454], [6.644, 1.134, 14.241], [0.505, 9.265, 9.817], [5.182, 1.82, 8.16], [9.002, 4.179, 15.043], [0.107, 4.575, 11.475], [4.071, 3.03, 12.638], [1.046, 8.33, 8.603], [2.208, 2.152, 16.086], [8.998, 10.004, 22.604], [5.5, 0.94, 24.131], [8.228, 2.81, 15.398], [1.944, 0.574, 18.956], [1.989, 9.71, 20.517], [5.697, 5.831, 18.936], [9.007, 9.759, 20.431], [3.476, 9.828, 18.483], [10.702, 3.119, 19.981], [10.746, 5.872, 22.322], [1.994, 4.753, 22.608], [3.748, 0.616, 22.319], [3.747, 5.864, 22.313], [7.438, 9.751, 18.428], [10.748, 0.621, 22.311], [5.509, 2.037, 19.976], [7.189, 7.221, 15.525], [7.248, 7.34, 23.704], [1.996, 0.938, 24.132], [0.747, 8.862, 14.956], [3.602, 3.6, 16.869], [1.994, 3.38, 24.082], [1.992, 4.498, 20.319], [5.244, 6.307, 16.066], [5.493, 3.382, 24.086], [8.938, 5.808, 18.958], [3.746, 3.338, 22.126], [8.919, 7.232, 20.352], [7.204, 3.109, 20.032], [8.995, 6.192, 24.138], [5.592, 7.198, 20.353], [10.475, 4.511, 18.602], [2.15, 5.087, 17.264], [1.926, 1.953, 20.396], [10.747, 8.595, 22.125], [7.247, 8.593, 22.121], [7.279, 8.477, 19.996], [10.748, 7.342, 23.71], [5.498, 6.19, 24.127], [4.226, 4.491, 18.516], [10.748, 3.345, 22.124], [8.959, 4.46, 20.552], [3.748, 7.337, 23.7], [3.748, 8.59, 22.117], [10.749, 2.088, 23.706], [7.249, 0.621, 22.314], [7.248, 2.086, 23.709], [3.755, 3.182, 20.058], [5.5, 9.712, 20.373], [8.999, 0.939, 24.132], [1.997, 10.004, 22.603], [3.748, 2.087, 23.71], [10.716, 8.41, 19.979], [3.395, 2.087, 18.371], [8.997, 8.634, 24.077], [3.777, 8.438, 19.982], [5.497, 8.632, 24.075], [9.0, 3.38, 24.079], [5.497, 4.749, 22.607], [7.248, 5.868, 22.316], [8.998, 4.756, 22.609], [4.408, 7.366, 18.22], [2.118, 7.256, 19.877], [10.547, 7.016, 18.464], [2.0, 8.632, 24.076], [5.499, 10.003, 22.603], [5.44, 3.826, 15.96], [8.983, 0.511, 18.417], [2.0, 6.191, 24.133], [10.952, 1.899, 18.2], [7.242, 3.342, 22.128], [8.906, 1.984, 19.827], [1.508, 5.766, 18.872], [1.377, 5.169, 15.574], [7.271, 4.522, 18.622], [4.673, 1.477, 16.178], [10.825, 2.005, 16.228], [3.075, 4.612, 15.044], [6.545, 2.313, 15.933], [5.76, 8.676, 16.219], [10.491, 3.79, 15.713], [4.869, 5.109, 14.657], [8.542, 8.363, 14.557], [10.769, 9.882, 18.594], [10.69, 6.019, 14.566], [9.54, 0.636, 16.416], [9.022, 4.024, 13.432], [10.282, 7.642, 13.958], [3.011, 7.866, 16.126], [8.847, 0.258, 14.38], [5.54, 4.51, 20.552], [5.453, 0.46, 18.334]]}, "run_times": ["melt and quench of 2 cells with the learned potential PET-MAD, 64 runs (164 atoms): 3,142 to 5,667 s each on 4 vCPUs (AMD EPYC).", "r²SCAN relaxation in VASP, 128 runs (164 atoms): 1,102 to 7,473 s each on 16 vCPUs (AMD EPYC, Intel Xeon).", "HSE06 single point in VASP, 4 runs (164 atoms): 1,458 to 1,995 s each on 16 vCPUs (AMD EPYC, Intel Xeon)."]}